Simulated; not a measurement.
{"formula": "Sc5ZrZn6", "space_group": "Cmmm", "property": "relaxed structure and formation energy", "method": {"name": "r²SCAN", "program": "dft", "known_error": "On alloys and other crystals with few anions or none in our tests, it missed measured formation enthalpies by 0.05 eV per atom and volumes by 1.5% on average. Its competing phases and elements may have used any of our builds. Put on one zero, their energies agreed within 0.13 meV per atom in nine of ten, but about one magnetic run in fifty ended in another state."}, "notes": ["A learned potential took the relaxation's first steps, and DFT finished it. No distortion of lower symmetry was looked for, except any that an order of spins or orbitals brings, so the crystal may be unstable against one.", "The hull is built from a list of measured and predicted phases of these elements, in the same method. Most of those were relaxed by a learned potential and then loosely by DFT, which in a few left the potential's cell as it was.", "In our tests the cohesive energies of 22 transition metals missed by 0.4 eV per atom on average, and a compound carries its elements' errors in proportion.", "The states at the Fermi level are averaged over about 0.1 eV.", "A label such as Sc1 counts that element's sites, in the structure's order.", "The formation energy is relative to hcp Sc (ferromagnetic in r²SCAN, unlike the real metal; the moments lower that metal by about 40 meV per Sc atom), ω-Zr (lower in r²SCAN than its usual form) and hcp Zn.", "Our list of phases has no other structure of this formula, so none was compared.", "r²SCAN can give a metal moments that are too large, or that the real one lacks, and can choose the wrong order."], "structure": {"cell": {"a": 4.702, "b": 14.131, "c": 6.667}, "sites": [["Sc", "2a", 0, 0, 0], ["Sc", "4i", 0, 0.3335, 0], ["Sc", "4j", 0, 0.3336, 0.5], ["Zr", "2d", 0, 0, 0.5], ["Zn", "4l", 0, 0.5, 0.2467], ["Zn", "8n", 0, 0.1678, 0.2478]], "relaxed_in": "r²SCAN", "before_relaxation": {"source": "a calculated one from the Alexandria database", "space_group": "Cmmm", "cell": {"a": 4.717, "b": 14.212, "c": 6.718}, "sites": [["Sc", "2a", 0, 0, 0], ["Sc", "4i", 0, 0.3333, 0], ["Sc", "4j", 0, 0.333, 0.5], ["Zr", "2d", 0, 0, 0.5], ["Zn", "4l", 0, 0.5, 0.2481], ["Zn", "8n", 0, 0.1667, 0.2487]]}}, "values": {"formation_energy_eV_per_atom": -0.384, "energy_above_hull_meV_per_atom": 9, "cohesive_energy_eV_per_atom": 3.27, "band_gap_eV": 0.0, "states_at_fermi_level_per_eV_per_atom": 0.67, "unenhanced_sommerfeld_coefficient_mJ_per_K2_per_mol_of_atoms": 1.58, "density_g_per_cm3": 5.31, "volume_Å3_per_atom": 18.46, "magnetic_order": "ferromagnetic", "kind_of_order_is_decided_in_this_method": true, "net_moment_μB_per_formula_unit": 1.37, "dimensions_of_bonding": 3, "is_polar": false, "nearest_neighbours_Å": {"Sc–Zn": 2.87, "Zr–Zn": 2.89}, "neighbours": {"Sc1": "8 Zn (4 at 2.87 and 4 at 2.89 Å), 4 Sc at 3.33 Å and 2 Zr at 3.33 Å", "Sc2": "8 Zn at 2.87 Å and 6 Sc at 3.33 Å", "Sc3": "8 Zn (2 at 2.88, 4 at 2.89 and 2 at 2.90 Å), 2 Zr at 3.33 Å and 4 Sc at 3.33 Å", "Zr": "8 Zn (4 at 2.89 and 4 at 2.91 Å) and 6 Sc at 3.33 Å", "Zn1": "6 Sc (4 at 2.87 and 2 at 2.90 Å), 2 Zr at 2.89 Å and 6 Zn (1 at 3.29, 4 at 3.34 and 1 at 3.38 Å)", "Zn2": "7 Sc (3 at 2.87, 1 at 2.88 and 3 at 2.89 Å), 1 Zr at 2.91 Å and 6 Zn (3 at 3.30, 2 at 3.34 and 1 at 3.36 Å)"}, "lowest_mixture_of_other_formulas": [{"formula": "ScZn", "space_group": "Pm-3m", "share_of_atoms": 0.833, "formation_energy_eV_per_atom": -0.407, "structure_is_from": "the Materials Project"}, {"formula": "ZrZn", "space_group": "Pm-3m", "share_of_atoms": 0.167, "formation_energy_eV_per_atom": -0.322, "structure_is_from": "the Materials Project"}], "energy_above_that_mixture_meV_per_atom": 9}, "notes_on_the_results": {"notes": ["The relaxed crystal is itself among the listed phases, one from Alexandria."]}, "run_times": {"relaxation_and_ground_state": ["The learned potential PET-MAD, first guess at the structure, which DFT may not use (12 atoms): 13 s on 4 vCPUs (AMD EPYC).", "r²SCAN single point, 2 runs (12 atoms): 13 s (192 k-points, light settings) and 17 s (48 k-points, spin-polarised) on 4 vCPUs (AMD EPYC).", "r²SCAN single point, 12 runs (spin-polarised): from 11 s (12 atoms, 192 k-points, light settings) to 97 s (24 atoms, 192 k-points) on 16 vCPUs (AMD EPYC), summing to 7.0 min.", "r²SCAN relaxation (12 atoms, 162 k-points, spin-polarised, 5 steps): 22 s on 16 vCPUs (AMD EPYC).", "r²SCAN single point with band energies (12 atoms, 384 k-points, bands at 188 k-points, spin-polarised): 32 s on 16 vCPUs (AMD EPYC).", "Together these used 2.2 vCPU-hours."]}}